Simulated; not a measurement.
{"film": "amorphous In–Ga–Zn oxide (In:Ga:Zn = 1:1:4)", "defect": "one added H", "method": "Plane-wave PAW DFT in VASP 6.6.1, with the potentials In_d, Ga_d_GW, Zn, O and H, at 450 eV, in a periodic amorphous cell of about 72 metal atoms, made self-consistent at the one k-point (¼, ¼, ¼). Each run begins with a rough one in PBEsol, which in a charged cell gives a BRMIX warning, as it starts from neutral atoms. Every run is a single point at a structure that r²SCAN relaxed in our DFT code, in a cell that a learned potential had quenched. A defect's structure is a minimum from a search about one site. It needn't be the lowest there, nor its charge the stable one. The cell has one defect for about 100 O, and a uniform background cancels any charge. Its O are matched to the perfect film's by the least movement, which also names any vacant site, and a distance from the defect is from the nearest of that site and its H. r²SCAN and LAK are meta-GGAs, and HSE06 is a screened hybrid. A quadrupole coupling, as NMR sees it, is C_Q = eQV_zz/h, where V_zz is the largest principal value in size of the electric field gradient at the nucleus, with the atoms at rest and no spin. η is that tensor's asymmetry, from 0 to 1, and near 1 the sign of C_Q means little. Q is 2.85783 for ²H, −25.58 for ¹⁷O, 772 for ¹¹⁵In, 107 for ⁷¹Ga and 122 for ⁶⁷Zn, in mb (Pyykkö, Mol. Phys. 116, 1328, 2018), the last good to 8%. The cores are frozen, so their polarisation is left out. The atoms described are any H, any hydroxyl's O, the nearest metal to any H on metal and, where electrons are trapped, the nearby metal or pair of metals whose spheres gain most s electrons in r²SCAN. Beside an H, those must also match the metals that hold the electrons in our DFT code. If that leaves no O or no metal, the most changed one is added, which is that within 4 Å whose 1s level the defect moves most, up or down. In, Ga and Zn count as bonded to O within 2.65, 2.35 and 2.5 Å, and to H within 2.45, 2.2 and 2.25, and H to O within 1.3.", "film's_making": "The film is modelled by 6 cubic, periodic and stoichiometric cells of 156 atoms, with no surface and no hydrogen of their own. A learned potential cooled each from a melt, at 10 K/ps from 1,900 to 700 K, at no pressure. 2 more of this film's cells were dropped for beginning to crystallise. r²SCAN relaxed the cells to zero pressure, though a cube keeps a shear stress of about 1 GPa, and aged them: it put a vacancy (neutral, and +2) or a proton at each O, or a hydride beside each metal atom, relaxed, undid that and relaxed again, and kept any form that was over 0.04 eV lower with no O–O or metal–metal bond. A wider search can still find lower ones. A sputtered or ALD film isn't made so, and its structure may differ.", "known_errors": "Against PySCF's r²SCAN with all electrons in 11 small molecules, the gradients at In, Ga and Zn were on average 10 to 12% too small with the usual potentials, and 2 to 4% with semicore ones, which free the next s and p shells. With either they were about 4% too small at O, and 3% too large at H. In four cells of amorphous InGaZnO₄, semicore potentials raised In's by 10%, Ga's by 9% and Zn's by 4%. No value here is corrected for that. In five defects' cells with the usual potentials, a cutoff of 600 eV or four k-points moved an element's in r²SCAN by under 1% on average. No larger cell was tried, and no second code has repeated a film.", "lab_check": "Against seven measured couplings of Zn, Ga and O in crystalline oxides and hydroxides, r²SCAN's median miss was 20%, which misses our bar of 15%, LAK's 20% and HSE06's 18%. r²SCAN's were 20 to 26% too small at three Ga, 43% at the one Zn, and up to 17% too large at three O. With semicore potentials, which we tried afterwards, its median miss was 18%. We found none at In or H, or in a film.", "series": "Quadrupole couplings: added H atoms in amorphous In–Ga–Zn oxide (In:Ga:Zn = 1:1:4)", "cell": {"name": "cell 5, site 98", "atoms_with_no_defect": "In12 Ga12 Zn48 O84", "side_Å": 12.55, "film's_density_g/cm³": 5.7}, "charge": "−1", "hydrogen_is": "H on metal", "atoms_within_4_Å_of_the_defect_or_described_below,_by_their_numbers_in_this_cell,_xyz_in_Å": "H 156: 0.00 0.00 0.00; Zn 51: 0.70 -1.03 1.11; In 11: -1.34 -0.02 -1.44; O 99: -2.38 1.11 0.22; O 94: 1.01 -0.29 -2.47; O 117: -0.76 -0.80 2.45; O 98: 1.58 -2.30 -0.03; Zn 46: 2.33 -0.98 -1.25; O 89: -0.95 -2.18 -1.76; O 138: -1.05 2.11 -1.86; O 150: 2.11 -0.48 2.46; In 3: -2.60 0.16 2.02; Zn 68: 0.42 0.89 3.30; Zn 30: 0.46 -3.37 -1.18; Zn 66: 0.20 3.47 -1.33; O 132: 3.73 -0.21 -0.18; O 147: 0.95 2.62 2.59; Zn 37: -2.25 3.09 -0.32; Zn 57: 0.31 -1.78 -3.43; Zn 50: 1.81 1.28 -3.20; O 86: -1.70 0.06 -3.57; O 113: -3.65 -0.52 -1.54", "about_this_form": ["This form came from a search for H on metal, which usually isn't the lowest at this charge: in r²SCAN a hydroxyl beside a metal–metal bond is often lower."], "nuclei": [{"nucleus": "²H of atom 156", "is": "an H on metal", "neighbours_(and_how_many_O_each_metal_has)": "Zn at 1.67 Å (3 O), In at 1.97 Å (6 O); nearest O at 2.64 and 2.68 Å", "C_Q_MHz": {"r²SCAN": 0.065, "LAK": 0.067, "HSE06": 0.067}, "η": {"r²SCAN": 0.14, "LAK": 0.13, "HSE06": 0.15}}, {"nucleus": "¹⁷O of atom 94", "is": "the most changed O within 4 Å", "neighbours_(and_how_many_O_each_metal_has)": "Zn at 1.90 Å (4 O), Zn at 1.92 Å (4 O), Zn at 1.93 Å (4 O), In at 2.58 Å (6 O)", "from_the_defect_Å": 2.68, "in_the_perfect_film": "Zn at 1.93 Å (4 O), Zn at 1.94 Å (4 O), Zn at 1.95 Å (4 O), In at 2.46 Å (6 O)", "moved_from_there_Å": 0.24, "in_the_perfect_film_in_r²SCAN": {"C_Q_MHz": -1.38, "η": 0.42}, "C_Q_MHz": {"r²SCAN": 2.52, "LAK": 2.45, "HSE06": 2.58}, "η": {"r²SCAN": 0.92, "LAK": 0.94, "HSE06": 0.9}}, {"nucleus": "⁶⁷Zn of atom 51", "is": "the nearest metal to an H on metal", "neighbours": "O at 1.92, 2.00 and 2.02 Å; H at 1.67 Å; nearest metal Zn at 2.86 Å", "from_the_defect_Å": 1.67, "in_the_perfect_film": "O at 1.87, 1.92, 2.06 and 2.11 Å; nearest metal Zn at 2.64 Å", "moved_from_there_Å": 0.75, "in_the_perfect_film_in_r²SCAN": {"C_Q_MHz": -29.3, "η": 0.3}, "C_Q_MHz": {"r²SCAN": 26.3, "LAK": 26.8, "HSE06": 27.2}, "η": {"r²SCAN": 0.46, "LAK": 0.45, "HSE06": 0.45}}], "other_atoms_within_4_Å": {"columns": "the atom (and its neighbours), its distance from the defect in Å, C_Q in MHz in the perfect film in r²SCAN, the same here in r²SCAN, LAK and HSE06, and η here in r²SCAN", "rows": ["In 11 (6 O and 1 H, was 6 O) 1.97 204 158 158 166 0.64", "O 99 (In2Zn2) 2.64 2.71 -2.27 -2.08 -2.44 0.52", "O 117 (In2Zn2) 2.69 2.89 3.05 2.72 3.26 0.83", "O 98 (InZn3) 2.79 1.97 1.85 1.75 -1.93 0.99", "Zn 46 (4 O) 2.82 20.5 21.9 22.2 22.4 0.68", "O 89 (InZn3) 2.96 -3.96 -3.19 -2.98 -3.37 0.62", "O 138 (In2Zn2) 3.00 3.37 3.26 3.01 3.46 0.56", "O 150 (GaZn3) 3.28 -2.91 -2.66 -2.49 -2.82 0.88", "In 3 (5 O) 3.29 -138 -170 -168 -181 0.97", "Zn 68 (5 O) 3.45 -16.8 -18.2 -18.6 -19.0 0.31", "Zn 30 (4 O) 3.60 27.5 30.4 30.9 31.0 0.56", "Zn 66 (4 O) 3.72 46.3 47.3 48.1 47.8 0.33", "O 132 (InGaZn) 3.74 4.81 4.67 4.33 4.88 0.66", "O 147 (InZn2) 3.81 5.37 5.36 4.83 5.63 0.55", "Zn 37 (5 O) 3.84 -11.9 -18.4 -18.9 -19.2 0.62", "Zn 57 (4 O) 3.88 -29.0 -28.5 -28.9 -29.7 0.64", "Zn 50 (4 O) 3.89 19.3 21.1 21.6 21.7 0.59", "O 86 (In3) 3.96 3.88 3.82 3.57 4.06 0.49", "O 113 (InZn3) 4.00 -2.72 -3.04 -2.93 -3.07 0.36"]}, "run_times": ["r²SCAN ground state, with core levels and field gradients, in VASP, 2 runs (156 to 157 atoms): 544 to 602 s each on 16 vCPUs (AMD EPYC).", "LAK ground state, with core levels and field gradients, in VASP (157 atoms): 639 s on 16 vCPUs (Intel Xeon).", "HSE06 ground state, with core levels and field gradients, in VASP (157 atoms): 2,618 s on 16 vCPUs (Intel Xeon)."]}